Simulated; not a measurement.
{"formula": "Ca3GeSe4", "space_group": "Pmm2", "property": "lattice thermal conductivity", "of": {"temperature_K": 600}, "method": {"name": "the phonons' Boltzmann equation with three-phonon, four-phonon and isotope scattering, and wave-like tunnelling between branches, on forces from r²SCAN+rVV10", "program": "The DFT code, phono3py 4.13 and FourPhonon 1.3, with our own scripts for the force constants", "known_error": "In our tests near 300 K, some in PBEsol, crystals that were too anharmonic for this method or had imaginary modes came out at 0.3 to 4 times the measured value."}, "notes": ["The crystal is taken as perfectly ordered, and any mixing of its elements on one kind of site, as in a solid solution, would usually lower the conductivity, and greatly if their masses differ widely.", "An element's sites are numbered in the order in which the structure lists them.", "Wavevectors q are in the reciprocal axes of the conventional cell.", "The remaining notes are on the crystal's structure and ground state.", "The gap in r²SCAN+rVV10 is typically 20 to 30% too narrow, by our tests."], "caution": "Some of these results are doubtful; see the notes after them.", "values": {"conductivity_W_per_m_K": null}, "structure": {"cell": {"a": 4.109, "b": 11.747, "c": 4.18}, "sites": [["Ca", "1a", 0, 0, 0], ["Ca", "2h", 0.5, 0.2519, 0.4945], ["Ge", "1b", 0, 0.5, 0.0365], ["Se", "1c", 0.5, 0, 0.4998], ["Se", "1d", 0.5, 0.5, 0.4382], ["Se", "2g", 0, 0.2538, 0.9961]], "relaxed_in": "r²SCAN+rVV10", "starting_structure": "a calculated one from the Open Quantum Materials Database"}, "ground_state": {"method": "r²SCAN+rVV10", "program": "dft", "energy_above_hull_meV_per_atom": 36, "magnetic_order": "none"}, "notes_on_the_results": {"notes": ["The conductivity isn't settled, since in displacements as large as thermal motion's at 600 K the cubic forces are 30.2% of the harmonic ones, and we trust force constants of the lattice at rest only up to 30%. The fitted force constants give no imaginary phonon.", "Its phonons' widths are on average 13.5% of their frequencies, where we trust this perturbation theory only up to 8%. Without four-phonon scattering, whose calculated rates are unsure once they are so high, the mean width would be 8.8%. The solution itself came to 1.34 W/(m K), as a mean over directions. That and the figures below may be far off, and count as no values. In our tests, crystals that were too anharmonic mostly came out at 0.4 to 0.9 times their measured conductivities, but CuI at 4 times. The force constants were fitted to the forces in 178 randomly displaced supercells, with Born charges found by perturbation theory with r²SCAN.", "By direction, the solution came to 1.68 W/(m K) along a, 1.00 along b and 1.36 along c.", "The heat capacity is 1.62 MJ/(m³ K). In displacements as large as classical thermal motion's, the cubic forces are 30% of the harmonic ones. The strongest bonds set that figure, which says little of a loosely held atom. Over all the modes, most of which carry little heat, the phonons' widths are on average 13.5% of their frequencies, and would be 8.8% without four-phonon scattering. Four-phonon collisions make 25% of the scattering of those that carry the heat.", "Half of the heat is carried by phonons below 88 cm⁻¹, and nine tenths below 183, in a spectrum that reaches 261. Half is carried by free paths of over 3.2 nm, in modes that hold 5.0% of the heat capacity. Half is carried by phonons that are faster than 2.1 km/s, and half by those that live longer than 1.5 ps. These medians follow whichever modes still carry the heat, so more scattering can raise them.", "By frequency, in steps of 25 cm⁻¹ from zero, the shares of the heat are 16, 15, 8, 24, 13, 10, 3, 5 and 3%, with 3% above 225. By branch, counted from the lowest at each wavevector, the first 6 carry 15, 12, 9, 4, 9 and 7%, and the other 18 together 43%.", "These are the 8 modes with the largest shares of the heat on this mesh of 1,275 wavevectors, each with its number of equivalent wavevectors, its frequency, speed and lifetime, and their joint share: branch 3 at q = (0, 0, 1/15), ×2, 24 cm⁻¹, 4.3 km/s, 18 ps, 2.0%; branch 2 at q = (0, 1/5, 0), ×2, 13 cm⁻¹, 2.3 km/s, 52 ps, 1.8%; branch 1 at q = (1/17, 0, 0), ×2, 11 cm⁻¹, 2.3 km/s, 57 ps, 1.6%; branch 1 at q = (0, 1/5, 0), ×2, 13 cm⁻¹, 2.2 km/s, 49 ps, 1.5%; branch 2 at q = (1/17, 0, 1/15), ×4, 16 cm⁻¹, 2.3 km/s, 27 ps, 1.3%; branch 1 at q = (0, 0, 1/15), ×2, 12 cm⁻¹, 2.3 km/s, 38 ps, 1.2%; branch 3 at q = (1/17, 0, 0), ×2, 23 cm⁻¹, 4.7 km/s, 10 ps, 1.1%; branch 1 at q = (1/17, 1/5, 1/15), ×8, 21 cm⁻¹, 2.2 km/s, 11 ps, 1.0%. The modes nearest Γ also stand for the longer waves that the mesh misses, so their shares, and those of the lowest frequencies, depend on the mesh. The four-phonon rates are sampled at random, so the lifetime and share of a mode that is scattered mostly that way can be far off.", "It would be 38% higher without four-phonon scattering, 1% higher with one isotope of each element, and 1% lower by relaxation times, which treat every collision as resisting the flow. Tunnelling between modes gives 23% of it, or 0.31 W/(m K), which is left out of the shares of the heat above. Our own correction for the longest sound waves, which phono3py's mesh samples poorly, gives 6% of the conductivity. In grains of 100 nm, whose walls scatter every phonon, it is 1.23 W/(m K), or 92% as much. That includes 0.31 W/(m K) of tunnelling, which was calculated again with the walls' scattering added to the modes' widths. Of the heat in those grains, tunnelling aside, half is carried below 92 cm⁻¹ and nine tenths below 188, and the lowest three branches carry 30%. With tunnelling, the conductivity within such a grain is 1.55 W/(m K) along a, 0.90 along b and 1.25 along c. Tunnelling isn't calculated again for the mean values without four-phonon scattering and with one isotope of each element, but is held at 0.31 W/(m K).", "By the fitted force constants, the lowest optical mode at Γ is 53 cm⁻¹, moving the atoms mostly along a, with 83% of its kinetic energy on Se (63% on Se2 and 17% on Se1) and 10% on Ca; and the lowest mode of the waves that double the cell, at q = (0, 1/2, 0), is 29 cm⁻¹, moving the atoms mostly along c, with 66% of its kinetic energy on Se (38% on Se3 and 28% on Se1) and 34% on Ca (19% on Ca2 and 14% on Ca1). Under 40 cm⁻¹ the fit can be off by tens of cm⁻¹, and can hide a weak instability. A mode can be low because its atoms are heavy, so these shares needn't show which atom is held most loosely.", "At 600 K its phonons are strongly damped. Heat then also shifts their frequencies, which is left out, and can change the value by a third or more.", "A separate calculation of its harmonic spectrum, by frozen waves, found no imaginary mode at its own wavevectors.", "The remaining notes are on the crystal's structure and ground state.", "The crystal's relaxation began in space group Pm with 8 atoms in the primitive cell, and ended within 0.03 Å of the higher symmetry of space group Pmm2."]}, "run_times": {"this_property": ["Drawing of randomly displaced supercells: 1 s on 4 vCPUs (Intel Xeon).", "r²SCAN+rVV10 single point, 180 runs: from 7 s (24 atoms, 24 k-points) to 50 s (40 atoms, 24 k-points) on 16 vCPUs, summing to 55 min.", "r²SCAN+rVV10 single point, 2 runs (24 atoms, 12 k-points): 23 to 24 s each on 4 vCPUs (AMD EPYC).", "r²SCAN DFPT permittivity and Born charges with their ground state (8 atoms, 120 k-points, 200-point k-mesh for the density and further k-points of its own for the field's response): 50 s on 16 vCPUs (AMD EPYC).", "phono3py and FourPhonon, phonon Boltzmann transport with three-phonon scattering and randomly sampled four-phonon processes, after a fit of force constants to given forces (8 atoms, 1,275 three-phonon q-points): 4.8 min on 16 vCPUs (AMD EPYC).", "Together these used 16 vCPU-hours."]}}